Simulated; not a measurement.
{"step": "Al(CH3)3* + MoCl4* → Al(CH3)3Cl* + MoCl3*", "face": "Mo(110)", "about": "Part of a network of reactions for the thermal atomic layer deposition of Mo on itself. The slab was cut from the crystal at rev-vdW-DF2's lattice (a = 3.149 Å), and is 6.7 Å thick, with its lowest 50% of atoms held. In rev-vdW-DF2's tests of this slab with Cl, CO and an adatom, a finer k-mesh than the energies' moved an energy of adsorption by up to 0.03 eV (1.5%), a wider cell (where the site was the same) by 0.02 eV (0.8%), and more held layers by 0.02 eV (0.9%), where the percentages are of those energies' mean size. ", "method": "Plane-wave PAW DFT in our DFT code. rev-vdW-DF2 made the structures and vibrations, from starts that learned potentials proposed, and r²SCAN+rVV10, optB88-vdW and RPBE are single points on those structures. optB88-vdW is close kin to rev-vdW-DF2, so their agreement shows little, and RPBE has no dispersion, so it binds large fragments too weakly. A star marks what is adsorbed. Each fragment is alone in its cell on a clean face, where a film that grows is crowded and rough. Energies are electronic, with no zero-point energy unless they say so. The slab is Mo64, with its lowest 32 atoms held, in a cell of 1.12 nm² by 25 Å, with a dipole correction. Its k-mesh is 2×2 shifted for structures and 3×3 for energies, which are extrapolated from a Gaussian smearing of 0.2 eV. Each energy had a search for lower electronic states. rev-vdW-DF2's also tested for a magnet, and the other methods have spin only where it found one. Reactants and products are each at their lowest found, and apart, from runs that aren't among those timed here. For a metal complex that any cycle doses, a whole silane, H2, O2, O3 and N2O, that is only among the forms in which it lands from the gas.", "search": "The learned potential PET-MAD began 36 scans and 80 guesses with the bonds half made, and refined the lowest.", "known_errors": ["Against 9 binding energies of H, O and small molecules on Ru, Rh and Ir, derived from measurements, the mean absolute error was 0.33 eV (29% of the mean size) in rev-vdW-DF2, 0.49 (43%) in r²SCAN+rVV10, 0.33 (29%) in optB88-vdW and 0.29 (25%) in RPBE. In rev-vdW-DF2, all of them were too strong. RPBE's error is mostly that of NH₃ and two alkanes, which it binds too weakly or not at all. In rev-vdW-DF2, 7 differences between them of over 0.2 eV (0.61 on average) were 25% off, and 100% had the right sign. So rev-vdW-DF2 missed our pass mark (0.2 eV and 25%, with differences under 50% off and 85% right in sign). Trends between faces are barely tested. No measured case had a halogen, a precursor or a large ligand, or was on Mo or a compound.", "In all 26 whole reactions that were checked against tabulated enthalpies (of metal halides, carbonyls and RuO₄), all four methods put the way from the gaseous precursor to the film too far uphill, by a mean 1.6 to 1.9 eV a molecule (47% to 57% of the mean size). Their spread doesn't show this error, and how it's shared among the steps is unknown.", "A random 162 steps were searched again on PET-MAD alone, about three times as hard and from another seed. In rev-vdW-DF2 its top was over 0.1 eV lower (about 14% of a typical barrier) in 24, and that much higher in 11. Only 10 of the lower ones were converged saddles that lead to the products, and those were at most 0.5 eV lower.", "As a test of the program alone, VASP made r²SCAN+rVV10 single points on the same structures for 1099 steps of smaller fragments without spin. Its barriers differed from our DFT code's by a mean 0.004 eV (0.6% of their mean size), and by at most 0.03."], "outcome": "Its barrier is unknown, which doesn't show that the step is slow. The search with the potential found no path from these reactants to these products.", "reaction_energy_eV": {"rev-vdW-DF2": 1.43, "r²SCAN+rVV10": 1.61, "optB88-vdW": 1.27, "RPBE": 0.72, "range": "0.89 eV, 71% of their mean size (0.34 eV without RPBE)", "signs": "agree"}, "doubts": ["Some of these results are doubtful; see the notes after them."], "notes_on_the_results": {"doubts": ["Al(CH3)3Cl* has a pose 1.23 eV lower in rev-vdW-DF2 that counts as broken, though its Al–C distance is only 2.76 Å, so its energy depends on where a bond is taken to end."]}, "run_times": ["a search for a fragment's poses with the learned potential PET-MAD (77 atoms): 574 s on 16 vCPUs (AMD EPYC).", "a search for a step's saddles with the learned potential PET-MAD (82 atoms): 2,227 s on 16 vCPUs (Intel Xeon)."]}